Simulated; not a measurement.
{"formula": "UIrPt4", "space_group": "F-43m", "property": "magnetic ground state among collinear orders", "method": {"name": "r²SCAN", "program": "dft", "known_error": "On compounds of Ce, Yb and the actinides in our tests, it told rightly whether a magnet has a net moment or is an antiferromagnet in 29 of 41, and gave moments to 30 of 43 that have no magnetic order."}, "notes": ["The moments are spins alone, and a site's is that within a sphere whose radius is about 0.4 of its atom's shortest bond.", "The values with spin–orbit coupling rest on a further run, with no atom moved and the spins started along c. All the others leave it out. A small change in an actinide's spin doesn't show that the coupling matters little.", "The polarisation is averaged over about 0.1 eV.", "A partly filled 5f shell has several states in r²SCAN, and a calculation can end in one that is up to 0.1 eV per atom above the lowest, with another gap and another ranking of the magnetic orders. In our tests, r²SCAN's volumes for metals with moments on uranium ran from 4% too small to 7% too large.", "The moments on uranium are the spins alone, without the orbital moment, which opposes the spin and is usually as large or larger. The real moments on uranium, and their order, may be quite different, and in many such metals they vanish.", "DFT can miss strong correlation in the 5f bands of uranium, so the real states at the Fermi level may be quite different.", "The magnetic orders were compared without spin–orbit coupling, which is strong on Ir, and can change which is lowest.", "r²SCAN can give a metal moments that are too large, or that the real one lacks, and can choose the wrong order."], "caution": "Some of these results are doubtful; see the notes after them.", "structure": {"cell": {"a": 7.441}, "sites": [["U", "4a", 0, 0, 0], ["Ir", "4c", 0.25, 0.25, 0.25], ["Pt", "16e", 0.6245, 0.6245, 0.6245]], "relaxed_in": "r²SCAN", "starting_structure": "a calculated one from the Materials Project"}, "values": {"magnetic_order": "ferrimagnetic", "kind_of_order_is_decided_in_this_method": true, "net_moment_μB_per_formula_unit": 0.23, "magnetisation_T": 0.026, "site_moments_μB": {"U": 1.67, "Ir": -1.0, "Pt": -0.17}, "spin_polarisation_at_fermi_level_percent": 47, "with_spin_orbit": {"sizes_of_spin_moments_μB": {"U": 1.26, "Ir": 0.72}, "net_spin_moment_μB_per_formula_unit": 0.22}, "without_it_on_the_same_k_points": {"sizes_of_spin_moments_μB": {"U": 1.63, "Ir": 0.95}, "net_spin_moment_μB_per_formula_unit": 0.33}, "list_of_orders": [{"order": "the ground state's order (spins opposed in all of the Ir–U pairs at 3.22 Å and none of the Ir–Ir pairs at 5.26 Å)", "energy_meV_per_magnetic_atom": 0}, {"order": "spins opposed in half of the Ir–U pairs at 3.22 Å and none of the Ir–Ir pairs at 5.26 Å (0.5 μB on Ir)", "energy_meV_per_magnetic_atom": 15.9}, {"order": "spins opposed in half of the Ir–U pairs at 3.22 Å and 2/3 of the Ir–Ir pairs at 5.26 Å (0.3 μB on Ir)", "energy_meV_per_magnetic_atom": 17.2}]}, "ground_state": {"method": "r²SCAN", "program": "dft", "energy_above_hull_meV_per_atom": 207}, "notes_on_the_results": {"notes": ["By their coarse meshes of k-points, the list's energies can be several meV off.", "Spins are opposed in all of the Ir–U pairs at 3.22 Å.", "This is the lowest state found from eight collinear starts. The list's distances and energies, per U or Ir atom, are from rougher runs with fewer k-points, on the structure relaxed from parallel spins. Some spins of a parallel start turned over by themselves, so there is no relaxed parallel state to compare with. The list leaves out further states, from +19.6 up."]}}